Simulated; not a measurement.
{"formula": "LiCdP", "space_group": "F-43m", "property": "relaxed structure and ground state", "method": {"name": "SCAN", "program": "VASP 6.6.1", "in_general": "The crystal is relaxed with density functional theory in VASP, a plane-wave PAW code, using SCAN, a meta-GGA functional, with spin. DFT starts from a learned potential's guess (PET-MAD or PET-OMat) where that lies near the starting structure, and from the starting structure too where the guess goes far. A few collinear magnetic orders are tried wherever a moment survives, and the relaxation keeps the starting symmetry unless such an order lowers it. All this is at 0 K, for perfectly ordered crystals, without zero-point energy, spin–orbit coupling, a Hubbard U or long-range dispersion forces. VASP gives the energies, forces and stresses, and our own optimiser moves the atoms and the cell, with the stress corrected for the finite cutoff."}, "structure": {"cell": {"a": 6.075}, "sites": [["Li", "4a", 0, 0, 0], ["Cd", "4b", 0.5, 0.5, 0.5], ["P", "4c", 0.25, 0.25, 0.25]], "relaxed_in": "SCAN", "starting_structure": "a calculated one from the Open Quantum Materials Database", "before_relaxation": {"space_group": "F-43m", "cell": {"a": 6.094}, "sites": [["Li", "4a", 0, 0, 0], ["Cd", "4b", 0.5, 0.5, 0.5], ["P", "4c", 0.25, 0.25, 0.25]]}}, "values": {"volume_Å3_per_atom": 18.68, "density_g_per_cm3": 4.45, "formation_energy_eV_per_atom": -0.557, "band_gap_eV": 1.04, "least_direct_gap_eV": 1.04, "magnetic_order": "none"}, "notes_on_the_results": {"notes": ["Relaxed LiCdP: space group F-43m, 3 atoms in the primitive cell, 18.68 Å³ per atom, 4.45 g/cm³", "Neighbours: Li has 4 P at 2.63 Å and 6 Cd at 3.04 Å [LiP₄ tetrahedron]. Cd has 4 P at 2.63 Å and 6 Li at 3.04 Å [CdP₄ tetrahedron]. P has 4 Cd at 2.63 Å and 4 Li at 2.63 Å [PCd₄Li₄ cube].", "Formation energy: −0.557 eV per atom, from bcc Li (space group Im-3m), hcp Cd (space group P6_3/mmc) and black P (space group Cmce; measured enthalpies usually start from red P or else from white P, which lies higher).", "Magnetism: no moments survive from a start with parallel spins.", "Band gap (SCAN): 1.04 eV, direct, at Γ."]}, "run_times": {"this_calculation": ["The learned potential PET-MAD, first guess at the structure, which DFT may not use (3 atoms): 7 s on 4 vCPUs (AMD EPYC).", "VASP, SCAN single point, 2 runs (3 atoms): 30 s (5×5×5 k-mesh, spin-polarised, light settings) and 31 s (7×7×7 k-mesh) on 4 vCPUs (Intel Xeon).", "The learned potential PET-OMat, finite-difference Hessian to precondition DFT's relaxation (3 atoms): 9 s on 4 vCPUs (Intel Xeon).", "VASP, SCAN relaxation (3 atoms, 5×5×5 k-mesh, 3 steps): 73 s on 4 vCPUs (Intel Xeon).", "VASP, SCAN single point with band energies (3 atoms, 6×6×6 k-mesh, bands at 53 k-points): 75 s on 4 vCPUs (Intel Xeon).", "Together these used 15 vCPU-minutes."]}}